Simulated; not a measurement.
{"formula": "Cr5Rh6Cu", "space_group": "Immm", "property": "magnetic ground state among collinear orders", "method": {"name": "r²SCAN", "program": "dft", "known_error": "On metals of V to Ni other than oxides and halides in our tests, it told rightly whether a magnet has a net moment or is an antiferromagnet in 82 of 96, made strong magnets' net moments 14% too large on average, and gave moments to 13 of 22 that have no magnetic order. Its competing phases and elements may have used any of our builds. Put on one zero, their energies agreed within 0.13 meV per atom in nine of ten, but about one magnetic run in fifty ended in another state."}, "notes": ["The moments are spins alone, and a site's is that within a sphere whose radius is about 0.4 of its atom's shortest bond.", "A label such as Cr1 counts that element's sites, in the structure's order.", "r²SCAN puts the magnetic metals Cr, Fe and Co too low in energy beside many of their compounds, so one that has been made can seem unstable, most of all where that element is among its competing phases.", "Plain r²SCAN's moments in the antiferromagnetic metals that we tested were about right where the measured ones are large, but 1 to 2 μB too high where those are about 2 μB or less. Plain r²SCAN also gives moments, small or large, to many metals that have no magnetic order.", "r²SCAN's large moments on Cr made several metals' volumes over 5% too large in our tests."], "caution": "Some of these results are doubtful; see the notes after them.", "structure": {"cell": {"a": 3.85, "b": 7.245, "c": 11.546}, "sites": [["Cr", "2a", 0, 0, 0], ["Cr", "4i", 0, 0, 0.3312], ["Cr", "4j", 0.5, 0, 0.1637], ["Rh", "4h", 0, 0.2448, 0.5], ["Rh", "8l", 0, 0.2528, 0.1657], ["Cu", "2d", 0.5, 0, 0.5]], "relaxed_in": "r²SCAN", "starting_structure": "a calculated one from the Alexandria database"}, "values": {"magnetic_order": "antiferromagnetic", "kind_of_order_is_decided_in_this_method": true, "net_moment_μB_per_formula_unit": 0.0, "site_moments_μB": {"Cr1": [2.85, -2.85], "Cr2": [2.84, -2.84], "Cr3": [2.85, -2.85], "Rh1": [0.04, -0.04]}, "list_of_orders": [{"order": "the ground state's order (spins opposed in all of the Cr1–Cr3 pairs at 2.70 Å, all of the Cr2–Cr3 pairs at 2.73 Å and none at 3.62 Å)", "energy_meV_per_magnetic_atom": -255}, {"order": "spins opposed in all of the Cr1–Cr3 pairs at 2.70 Å, all of the Cr2–Cr3 pairs at 2.73 Å and all at 3.62 Å", "energy_meV_per_magnetic_atom": -156}, {"order": "spins opposed in all of the Cr1–Cr3 pairs at 2.70 Å, none of the Cr2–Cr3 pairs at 2.73 Å and none at 3.62 Å", "energy_meV_per_magnetic_atom": -121}, {"order": "parallel spins", "energy_meV_per_magnetic_atom": 0}]}, "ground_state": {"method": "r²SCAN", "program": "dft", "energy_above_hull_meV_per_atom": 25}, "notes_on_the_results": {"notes": ["By their coarse meshes of k-points, the list's energies can be several meV off.", "Spins are opposed in all of the Cr1–Cr3 pairs at 2.70 Å and in all of the Cr2–Cr3 pairs at 2.73 Å. The spins form alternating (100) layers, 1.9 Å apart.", "This is the lowest state found from 34 collinear starts. The list's distances and energies, per Cr, are from rougher runs with fewer k-points, on one structure close to the final one. With the two compared states relaxed and with the full k-points, this state lies 191 meV per Cr below parallel spins. The list leaves out further states, from −99 up."]}}